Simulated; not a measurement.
{"step": "cyclo[C(C(C)(CH2))CCHC(CH3)(O)CHCH]* + O* → cyclo[C(C(C)(CH2))CCC(CH3)(O)CHCH]* + OH*", "face": "Ru(10-11)", "about": "Part of a network of reactions for the thermal atomic layer deposition of Ru on itself. The slab was cut from the crystal at rev-vdW-DF2's lattice (a = 2.711, c = 4.276 Å), and is 6.5 Å thick, with its lowest 50% of atoms held. In rev-vdW-DF2 its surface energy is 10% above that of the lowest face that was tried, (0001). In rev-vdW-DF2's tests of this slab with Cl, CO and an adatom, a finer k-mesh than the energies' moved an energy of adsorption by up to 0.02 eV (1.0%), a wider cell (where the site was the same) by 0.008 eV (0.4%), and more held layers by 0.09 eV (4.8%), where the percentages are of those energies' mean size.", "method": "Plane-wave PAW DFT in our DFT code. rev-vdW-DF2 made the structures and vibrations, from starts that learned potentials proposed, and r²SCAN+rVV10, optB88-vdW and RPBE are single points on those structures. optB88-vdW is close kin to rev-vdW-DF2, so their agreement shows little, and RPBE has no dispersion, so it binds large fragments too weakly. A star marks what is adsorbed. Each fragment is alone in its cell on a clean face, where a film that grows is crowded and rough. Energies are electronic, with no zero-point energy unless they say so. The slab is Ru96, with its lowest 48 atoms held, in a cell of 1.59 nm² by 25 Å, with a dipole correction. Its k-mesh is 2×2 shifted for structures and 2×2 shifted for energies, which are extrapolated from a Gaussian smearing of 0.2 eV. Each energy had a search for lower electronic states. rev-vdW-DF2's also tested for a magnet, and the other methods have spin only where it found one. Wavenumbers are with the slab held still, so by the reduced mass the stretch of a bond to one of its atoms is too low, by up to about half where that atom is much the lighter. Reactants and products are each at their lowest found, and apart, from runs that aren't among those timed here. Atoms count as bonded within 1.22 times the sum of their covalent radii plus 0.1 Å, and hollows of different stacking aren't told apart.", "search": "The learned potential PET-MAD began 18 scans and 40 guesses with the bonds half made, and refined the lowest, which it also tried at 24 other places. Another learned potential climbed from 32 copies of the lowest tops. DFT tried 4 of the lowest paths, and a lower one may exist. Moves between sites and conformers are taken to be faster than the step. One calculator jumped between all these structures, which is the likely cause of any warning on its trajectory's energy.", "known_errors": ["Against 15 barriers of small molecules on Ru, Rh, Ir and NiAl, derived from measurements (three are those of functionals that match molecular beams, one of them RPBE), the mean absolute error was 0.41 eV (46% of the mean size) in rev-vdW-DF2, 0.50 (55%) in r²SCAN+rVV10, 0.35 (39%) in optB88-vdW and 0.16 (18%) in RPBE. On average rev-vdW-DF2 put the 7 from the gas 0.56 eV (77%) too low, the 5 splittings on the surface 0.29 eV (31%) too low and the 3 recombinations 0.28 eV (22%) too high. In rev-vdW-DF2, 29 differences between them of over 0.2 eV (0.87 on average) were 58% off, and 86% had the right sign. So rev-vdW-DF2 missed our pass mark (0.2 eV and 25%, with differences under 50% off and 85% right in sign). RPBE met it. Trends between faces are barely tested. No measured case had a halogen, a precursor or a large ligand, or was on Mo or a silicide.", "A random 162 steps were searched again on PET-MAD alone, about three times as hard and from another seed. In rev-vdW-DF2 its top was over 0.1 eV lower (about 14% of a typical barrier) in 24, and that much higher in 11. Only 10 of the lower ones were converged saddles that lead to the products, and those were at most 0.5 eV lower.", "As a test of the program alone, VASP made r²SCAN+rVV10 single points on the same structures for 1099 steps of smaller fragments without spin. Its barriers differed from our DFT code's by a mean 0.004 eV (0.6% of their mean size), and by at most 0.03."], "outcome": "The top is a saddle that was converged on DFT's forces, with a negative curvature along its mode. DFT relaxations from its two sides gave the structures before and after it. Those could stop at 0.05 eV/Å, so either may be a shelf and no true minimum.", "top_above_the_reactants_eV": {"rev-vdW-DF2": 1.6, "r²SCAN+rVV10": 1.7, "optB88-vdW": 1.52, "RPBE": 1.42, "range": "0.28 eV, 18% of their mean size (0.18 eV without RPBE)"}, "reaction_energy_eV": {"rev-vdW-DF2": 0.48, "r²SCAN+rVV10": 0.45, "optB88-vdW": 0.49, "RPBE": 0.5, "range": "0.05 eV, 10% of their mean size (0.04 eV without RPBE)", "signs": "agree"}, "rates": {"about": "By transition-state theory, at kT/h over the highest in free energy of the top and the two sides, with no tunnelling, diffusion or count of equivalent paths. Where two fragments meet, a constant is per site, and is to be multiplied by both coverages. The adsorbate's atoms vibrate harmonically on a rigid slab, with imaginary modes and those under 50 cm⁻¹ raised to that, which understates the entropy of what is loosely bound.", "°C": [200, 300, 400], "forward": {"rev-vdW-DF2_zero_point_change_to_the_top_eV": -0.08, "rev-vdW-DF2_prefactor_over_the_top_at_300_°C_per_s": "1.4e+13", "log10_rate_constant_per_s": {"rev-vdW-DF2": [-3.1, -0.2, 1.8], "r²SCAN+rVV10": [-4.2, -1.2, 1.0], "optB88-vdW": [-2.3, 0.5, 2.4], "RPBE": [-1.2, 1.4, 3.2], "range": [3.0, 2.6, 2.2], "range_without_RPBE": [1.9, 1.7, 1.4]}}, "backward": {"rev-vdW-DF2_zero_point_change_to_the_top_eV": -0.07, "rev-vdW-DF2_prefactor_over_the_top_at_300_°C_per_s": "6.4e+12", "log10_rate_constant_per_s": {"rev-vdW-DF2": [1.6, 3.5, 4.9], "r²SCAN+rVV10": [0.1, 2.4, 3.9], "optB88-vdW": [2.5, 4.3, 5.6], "RPBE": [3.8, 5.4, 6.5], "range": [3.7, 3.0, 2.6], "range_without_RPBE": [2.4, 1.9, 1.7]}}}, "in_rev-vdW-DF2": {"apart": {"cyclo[C(C(C)(CH2))CCHC(CH3)(O)CHCH]*": "C to 4 Ru; C to 1 Ru (×5); C to 2 Ru (×2); O to 2 Ru", "O*": "O to 3 Ru", "cyclo[C(C(C)(CH2))CCC(CH3)(O)CHCH]*": "C to 4 Ru; C to 1 Ru (×5); C to 2 Ru (×2); O to 2 Ru", "OH*": "O to 3 Ru"}, "along_the_path": {"before": {"eV_against_the_top_on_the_structures_mesh": -1.24, "parting_C8–H9_Å": 1.1, "forming_H9–O20_Å": 2.93, "bonded": "C to 4 Ru; C to 1 Ru (×6); C to 2 Ru; O to 1 Ru; O to 4 Ru"}, "top": {"eV_against_the_top_on_the_structures_mesh": 0.0, "parting_C8–H9_Å": 1.53, "forming_H9–O20_Å": 1.09, "bonded": "C to 4 Ru; C to 1 Ru (×6); C to 2 Ru; O to 1 Ru; O to 2 Ru"}, "after": {"eV_against_the_top_on_the_structures_mesh": -0.04, "parting_C8–H9_Å": 1.94, "forming_H9–O20_Å": 1.0, "bonded": "C to 4 Ru; C to 1 Ru (×6); C to 2 Ru; O to 1 Ru; O to 2 Ru"}}, "at_the_top": {"bonds_to_the_slab_Å": {"C1–Ru(s)": [2.06, 2.09, 2.21, 2.29], "C2–Ru(s)": [2.17], "C3–Ru(s)": [2.26], "C6–Ru(s)": [2.21], "C7–Ru(s)": [2.15, 2.22], "C8–Ru(s)": [2.06], "O15–Ru(s)": [1.93], "C16–Ru(s)": [2.15], "C18–Ru(s)": [2.43], "O20–Ru(s)": [2.01, 2.06]}, "own_bonds_Å": {"C1–C2": 1.46, "C2–C3": 1.42, "C2–C6": 1.48, "C6–C7": 1.48, "C7–C8": 1.39, "C8–C10": 1.52, "C10–C11": 1.53, "C10–O15": 1.42, "C10–C16": 1.55, "C6–C18": 1.44, "C16–C18": 1.45}, "bader_charge_e": -2.21, "bader_charges_e": {"C1": -0.55, "C2": -0.05, "C3": -0.12, "C6": -0.09, "C7": -0.27, "C8": -0.3, "C10": 0.53, "C11": 0.03, "O15": -0.93, "C16": -0.14, "C18": -0.1, "O20": -0.94}, "work_function_eV": {"clean": 5.2, "with_it": 4.77}, "d_band_centre_of_the_bonded_atoms_when_clean_eV": -1.38, "largest_move_of_a_slab_atom_Å": 0.17, "wavenumbers_cm-1": "579i 126 141 188 199 205 231 245 286 293 300 318 360 368 401 422 429 480 499 507 541 583 588 611 650 676 714 719 761 803 842 853 869 889 913 969 1027 1043 1050 1084 1107 1123 1199 1242 1261 1296 1299 1343 1380 1423 1431 1434 1532 2942 2978 3019 3026 3037 3039 3131", "structure_Å": "C1 0.00 0.00 0.92; C2 -0.91 -0.62 1.88; C3 -2.07 0.08 2.30; H4 -2.01 1.15 2.51; H5 -2.85 -0.47 2.84; C6 -0.87 -2.10 1.84; C7 -2.08 -2.87 1.50; C8 -2.05 -4.24 1.74; H9 -3.43 -4.89 1.78; C10 -0.97 -5.00 2.49; C11 -1.22 -5.04 4.00; H12 -2.18 -5.54 4.20; H13 -1.26 -4.02 4.41; H14 -0.42 -5.60 4.50; O15 -0.91 -6.34 2.02; C16 0.36 -4.29 2.14; H17 1.21 -4.73 2.67; C18 0.34 -2.83 2.09; H19 1.21 -2.28 2.46; O20 -4.31 -5.45 1.45; Ru(s) 1.76 0.07 -0.20; Ru(s) 0.03 -2.01 -0.17; Ru(s) -2.03 -0.23 0.07; Ru(s) -0.20 1.85 0.03; Ru(s) -1.74 -4.13 -0.30; Ru(s) -3.67 -2.36 0.15; Ru(s) -0.84 -6.62 0.11; Ru(s) 0.91 -4.51 0.08; Ru(s) -3.49 -6.23 -0.27; Ru(s) -5.48 -4.49 0.12"}}, "notes": ["Whatever has over nine atoms other than H is in a wider cell than the rest. Each energy is taken against its own cell's clean slab."], "run_times": ["a search for a fragment's poses with the learned potential PET-MAD (115 atoms): 1,835 s on 16 vCPUs (Intel Xeon).", "a search for a step's saddles with the learned potential PET-MAD (116 atoms): 961 s on 16 vCPUs (Intel Xeon).", "rev-vdW-DF2 search for a saddle and its ends in our DFT code, with the learned potential PET-MAD choosing the steps, 2 runs (116 atoms): 1,580 to 2,137 s each on 16 vCPUs (AMD EPYC, Intel Xeon).", "rev-vdW-DF2 relaxation of a slab in our DFT code (96 atoms): 107 s on 16 vCPUs (Intel Xeon).", "rev-vdW-DF2 single point on a slab in our DFT code, with a search for lower electronic states, 3 runs (96 to 116 atoms): 45 to 782 s each on 16 vCPUs (AMD EPYC, Intel Xeon).", "r²SCAN+rVV10 single point on a slab in our DFT code, with a search for lower electronic states, 2 runs (96 to 116 atoms): 422 to 601 s each on 16 vCPUs (Intel Xeon).", "optB88-vdW single point on a slab in our DFT code, with a search for lower electronic states, 2 runs (96 to 116 atoms): 58 to 119 s each on 16 vCPUs (AMD EPYC).", "RPBE single point on a slab in our DFT code, with a search for lower electronic states, 2 runs (96 to 116 atoms): 39 to 133 s each on 16 vCPUs (AMD EPYC, Intel Xeon).", "searches for saddles and their ends with a learned potential, and not DFT (116 atoms): 20 s on one shared H100.", "rev-vdW-DF2 force constants of an adsorbate by finite differences in our DFT code, 4 runs (116 atoms): 1,543 to 6,446 s each on 16 vCPUs (AMD EPYC, Intel Xeon)."]}